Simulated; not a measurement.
{"formula": "C15H10CdO6", "space_group": "P2/c", "property": "point defect", "of": {"defect": "Cd vacancy"}, "method": {"name": "r²SCAN+rVV10 supercell at one k-point, searched from several starting structures in PBEsol, corrected for its size, and set against HSE06's band edges", "program": "VASP 6.6.1, with our DFT code for the band edges and the permittivity, and pydefect 0.10.1 for the correction"}, "notes": ["Charges from +2 to −2 were calculated, in a supercell of 128 atoms whose images lie 9.2 Å apart. There, at one mean-value k-point, away from Γ, VASP relaxed 15 defect structures with PBEsol, and then, with r²SCAN+rVV10, the best at each charge that the defect held. A relaxation stops, often at its first step in the second functional, once it is predicted to gain under 4 meV more in the first or 8 meV in the second, and that gain is counted. One that runs out of steps may have up to 50 meV left. The size correction (after Kumagai and Oba) uses a static permittivity of 4.4 to 6.8 by axis.", "Each charge's spin was chosen at a k-point that splits degenerate levels, and in PBEsol unless another came close there, so a higher one may be the true one.", "The remaining notes are on the crystal's structure and ground state.", "The gap in r²SCAN+rVV10 is typically 20 to 30% too narrow, by our tests."], "caution": "Some of these results are doubtful; see the notes after them.", "structure": {"cell": {"a": 14.846, "b": 6.316, "c": 6.712, "beta": 102.76}, "sites": [["Cd", "2e", 0, 0.1551, 0.25], ["H", "4g", 0.0382, 0.3981, 0.8491], ["H", "4g", 0.1816, 0.4571, 0.1354], ["H", "4g", 0.3149, 0.1041, 0.4844], ["H", "4g", 0.3344, 0.3708, 0.7495], ["H", "4g", 0.4662, 0.0673, 0.0954], ["C", "2f", 0.5, 0.475, 0.25], ["C", "4g", 0.1487, 0.0574, 0.9842], ["C", "4g", 0.239, 0.1649, 0.0539], ["C", "4g", 0.2442, 0.3725, 0.1276], ["C", "4g", 0.3196, 0.0559, 0.0435], ["C", "4g", 0.3294, 0.4683, 0.1925], ["C", "4g", 0.4047, 0.1526, 0.1081], ["C", "4g", 0.4108, 0.3589, 0.1856], ["O", "2e", 0, 0.5066, 0.25], ["O", "2f", 0.5, 0.6692, 0.25], ["O", "4g", 0.0735, 0.1624, 0.9694], ["O", "4g", 0.147, 0.1349, 0.435]], "relaxed_in": "r²SCAN+rVV10", "starting_structure": "a measured one from the Crystallography Open Database"}, "values": {"stable_charges": null, "transition_levels": null, "formation_energy_with_fermi_level_at_valence_band_top_eV": null, "formation_energy_with_fermi_level_in_mid_gap_eV": null}, "ground_state": {"method": "r²SCAN+rVV10", "program": "our DFT code", "energy_above_hull_meV_per_atom": 177, "magnetic_order": "none"}, "notes_on_the_results": {"notes": ["The band edges are HSE06's, by our DFT code, 3.3 eV apart. Aligned by the mean electrostatic potential, HSE06's valence-band top lies 0.36 eV below r²SCAN+rVV10's, and its conduction-band bottom 0.39 eV above r²SCAN+rVV10's, whose gap is 2.56 eV with the supercell's settings. Unless it is said below, a deep level stays put while those edges move, so its depth changes by that edge's shift.", "The defect's levels aren't settled, since at a charge of +1 and 0 a run didn't finish or didn't settle.", "The study goes on without counting those runs of the defect, so none of the numbers below is settled. That leaves no calculated state at a charge of +1, though one there may be stable. It may lie far lower, so any formation energy below may be far too high, and any charge beyond those that were calculated is a guess. As the Fermi level rises through the gap, the defect's charge goes from 0 to −1, then −2. (0/−1) lies 0.18 eV above the valence-band top and 3.13 eV below the conduction-band bottom. (−1/−2) lies 1.25 eV above the valence-band top and 2.06 eV below the conduction-band bottom. At a charge of 0 the hole has a wide orbital made of the band's own states, so that hole's energy is counted from the valence-band top, and moves with it from r²SCAN to HSE06.", "At a charge of 0, with two unpaired electrons and 39% of the atoms' spin on two O, its 7 nearest O (at first 2.22 to 2.58 Å away) move by up to 0.5 Å outwards and 0.2 Å inwards. At a charge of −1, with one unpaired electron and 56% of the atoms' spin on two O, its 7 nearest O (at first 2.22 to 2.58 Å away) move by up to 0.6 Å outwards and 0.1 Å inwards. At a charge of −2, its 7 nearest O (at first 2.22 to 2.58 Å away) move by up to 0.6 Å outwards and 0.1 Å inwards.", "Formation energy, not settled: 4.45 eV with the Fermi level in mid-gap (6.34 eV at the valence-band top and 1.14 eV at the conduction-band bottom), with a chemical potential, counted from the element at 0 K, of −0.25 eV for Cd, in equilibrium with elemental C, solid H₂O from the Materials Project, solid Cd(OH)₂ from the Materials Project and solid CdCO₃ from the Materials Project. By these energies the crystal can't form from H₂ and O₂ at 1000 K and 1 bar (−0.71 eV for H and −1.10 eV for O), so, of the growths that its competing phases allow, the one that needs the least of those gases is taken, whether or not it is the best. These energies put the crystal 177 meV per atom above its competing phases of other formulas, so it is taken as level with them, which narrows the chemical potentials' range or fixes them.", "At a charge of −1 the defect can capture an electron from the conduction-band bottom, which frees 2.06 eV. Its luminescence isn't settled, since its levels aren't, so these numbers are only for information. The atoms then move, by 2.2 amu^½ Å in mass-weighted distance, and give 0.36 eV to phonons, so the emission peaks at 1.71 eV. Of that relaxation, 0.20 eV is the correction for the cell's size, mostly for the ions' polarisation beyond it. The motion and its forces are only those within the cell. By the forces that set off that motion, the phonons' mean energy is 117 meV, and so the Huang–Rhys factor is 3.0. That makes the band 0.48 eV wide at half its height in the cold, and 0.49 eV at 300 K. The two states' parabolas cross 2.1 eV up, which is the classical barrier to capture without light. Any error in HSE06's gap passes into these energies.", "At a charge of +1 and 0 at least one starting structure didn't settle, or rearranged the whole cell, and is left out.", "The remaining notes are on the crystal's structure and ground state.", "Its volume ends 7% smaller and its cell's c ends 6% shorter than in the measured structure from which it began. The calculation leaves out thermal and zero-point expansion."], "on_the_method": {"known_error": "This sort of defect wasn't checked systematically, but donors' levels deeper than 0.1 eV were 0.4 eV from measured ones on average, and anion vacancies' 0.6 eV; formation energies were 0.5 eV off for Schottky and Frenkel pairs, nearly all in halides, and a like calculation of neutral oxygen vacancies was 0.8 eV off."}}, "run_times": {"this_property": ["Our DFT code, r²SCAN single point, 2 runs (64 atoms): 11 s (18 k-points) and 22 s (72 k-points) on 16 vCPUs (AMD EPYC).", "Our DFT code, r²SCAN single point with band energies, 3 runs (64 atoms): from 14 s (18 k-points, bands at 22 k-points) to 28 s (18 k-points, bands at 56 k-points) on 16 vCPUs, summing to 63 s.", "Our DFT code, HSE06 single point with band energies (64 atoms, 18 k-points, bands at 2 k-points): 3.5 min on 32 vCPUs (Intel Xeon).", "Our DFT code, r²SCAN DFPT Γ-point phonons, permittivity and Born charges with their ground state (64 atoms, 32 k-points, further k-points of its own for the field's response): 5.3 min on 16 vCPUs (Intel Xeon).", "pydefect, finite-size charge corrections, 13 runs: 2 to 4 s each on 4 vCPUs, summing to 31 s.", "Its runs, timed or not, include those on the perfect crystal, and any on an element, but not those behind its hull of competing phases."]}}